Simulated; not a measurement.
{"formula": "Sc2S3", "space_group": "C2/c", "property": "spin–orbit splittings at the band edges", "method": {"name": "r²SCAN with spin–orbit coupling", "program": "dft", "known_error": "In our tests on 11 semiconductors with no atom heavier than tellurium, r²SCAN's split-off energies were typically 5% under the measured ones (in Carrier and Wei, arXiv:cond-mat/0403409), while its gaps are usually too narrow, and its spin splittings have had only one test against measurement (Sakano et al., arXiv:1205.3005)."}, "notes": ["The bands, and so the gap, were made self-consistent with spin–orbit coupling, with no atom moved.", "The crystal has an inversion, which with time reversal keeps every level twofold, so no band's spins are split.", "Coordinates of k are in the reciprocal axes of the conventional cell.", "The remaining notes are on the crystal's structure and ground state.", "The gap in r²SCAN is typically 20 to 30% too narrow, by our tests."], "caution": "The crystal's structure or ground state is in some doubt; see the notes after the results.", "structure": {"cell": {"a": 6.487, "b": 10.964, "c": 6.362, "beta": 109.91}, "sites": [["Sc", "4e", 0, 0.2435, 0.25], ["Sc", "4e", 0, 0.588, 0.25], ["S", "4c", 0.25, 0.25, 0], ["S", "8f", 0.2307, 0.4117, 0.5001]], "relaxed_in": "r²SCAN", "starting_structure": "a calculated one from the Alexandria database"}, "values": {"r²SCAN_gap_without_the_coupling_eV": 1.35, "r²SCAN_gap_with_the_coupling_eV": 1.33, "valence_top_at": "Γ", "conduction_bottom_at": "zone-boundary point k = (0, 1, 0)", "valence_split_off_energy_eV": 0.092, "valence_spin_splitting_meV": 0, "valence_spin_splitting_coefficient_α_eV_Å": 0, "conduction_spin_splitting_meV": 0, "conduction_spin_splitting_coefficient_α_eV_Å": 0}, "measured": ["Measured on Sc2S3 (Fddd): band gap 2.53 eV (powder, diffuse reflection spectroscopy).", "Measured on Sc2S3 (Fddd): band gap 2.8 eV.", "Measured on Sc2S3 (Fddd): band gap 2.78 eV."], "ground_state": {"method": "r²SCAN", "program": "dft", "energy_above_hull_meV_per_atom": 29, "magnetic_order": "none"}, "notes_on_the_results": {"notes": ["Without the coupling, the valence edge at Γ has three levels within 169 meV. With it, the second pair of levels there lies 96 meV lower than the first, and the third 199 meV lower. That fits one threefold level which the crystal field has split, with a split-off energy of 92 meV, though the levels' orbitals weren't examined.", "Without the coupling, the conduction edge isn't a threefold level that lies clear of the other bands, so it gets no split-off energy.", "The remaining notes are on the crystal's structure and ground state.", "The crystal lies 29 meV per atom above another structure of this formula, one from the Materials Project in space group Fddd."]}, "run_times": {"this_property": ["r²SCAN+SOC single point with band energies (10 atoms, 48 k-points, with a search for the band edges over many further k-points): 11 s on 16 vCPUs (AMD EPYC)."]}}